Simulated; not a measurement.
{"formula": "HoPt3", "space_group": "Pm-3m", "property": "an error bar on a formation energy", "method": {"name": "BEEF-vdW's ensemble, starting from the crystal as relaxed in r²SCAN", "program": "VASP 6.6.1", "settings": {"compare": "elements"}, "run_in": "BEEF-vdW", "as_run": ["Energies in BEEF-vdW, by VASP. Each spread is one standard deviation over its ensemble of functionals, with the structures and densities held.", "The crystal was relaxed again in BEEF-vdW, without spin, as its ground state had no moments, and its volume grew by 4.5%."], "by_quantity": ["formation energy: BEEF-vdW, with its ensemble's spread"], "in_general": "The crystal, its elements and competing phases are relaxed in BEEF-vdW, which has an ensemble of variants (Wellendorff et al., 2012). All variants are GGAs with the same dispersion, so their spread misses shared errors. Of our 124 nonmagnetic compounds, 65% had a measured enthalpy within one spread. BEEF-vdW's formation enthalpies averaged 0.18 eV per atom too shallow for insulators, 0.12 for carbides, nitrides and borides, and about right for intermetallics. VASP gives the energies, their parts, forces and stresses, and ASE makes the ensemble's members from the parts. Our own scripts step the structures to their minima, take differences between phases, and work out the members' spread and shares.", "caveats": ["Our PAW files hold the 4f electrons of Ho in the core, as those of a trivalent ion, so its 4f moments and levels are left out unless a method treats that shell by name."]}, "notes": ["Energies in BEEF-vdW, by VASP. Each spread is one standard deviation over its ensemble of functionals, with the structures and densities held.", "It wasn't set against any competing phase."], "structure": {"cell": {"a": 4.076}, "sites": [["Ho", "1a", 0, 0, 0], ["Pt", "3c", 0, 0.5, 0.5]], "relaxed_in": "r²SCAN", "starting_structure": "a measured one from the Crystallography Open Database"}, "values": {"formation_energy_in_BEEF-vdW_in_eV_per_atom": -1.047, "spread_of_the_formation_energy_over_BEEF-vdW's_ensemble_in_eV_per_atom": 0.093}, "notes_on_the_results": {"notes": ["The crystal was relaxed again in BEEF-vdW, without spin, as its ground state had no moments, and its volume grew by 4.5%.", "Formation energy: −1.047 eV per atom, with a spread of 0.093, from hcp Ho (space group P6_3/mmc) and fcc Pt (space group Fm-3m, ferromagnetic in BEEF-vdW, unlike the real metal)."], "on_the_method": {"uncertainty_of_the_calculation": {"formation energy": "0.09 eV per atom"}}}, "run_times": {"this_calculation": ["VASP, BEEF-vdW single point (4 atoms, 5×5×5 k-mesh, light settings): 14 s on 16 vCPUs (AMD EPYC).", "The learned potential PET-OMat, finite-difference Hessian to precondition DFT's relaxation, 2 runs (4 atoms): 8 to 9 s each on 4 vCPUs (AMD EPYC).", "VASP, BEEF-vdW relaxation, 2 runs (4 atoms): 74 s (250 k-points, 4 steps) and 94 s (1,458 k-points, 3 steps) on 16 vCPUs.", "VASP, BEEF-vdW single point with its error ensemble, 3 runs: from 21 s (2 atoms, 2,250 k-points) to 42 s (4 atoms, 1,458 k-points) on 16 vCPUs, summing to 91 s.", "Together these used 74 vCPU-minutes."]}}